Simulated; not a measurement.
{"formula": "Fe3O4", "space_group": "Fd-3m", "property": "sound speeds, the Debye temperature, and rough estimates of the thermal conductivity", "method": {"name": "Christoffel's equation for sound, starting from the crystal as relaxed in optB86b-vdW", "program": "VASP 6.6.1", "in_general": "The elastic constants, from strained cells in the ground state's own method, give the speeds and the Debye temperature. Cahill's model gives the conductivity of a glass, and Slack's formula a rough one for the crystal, with no scattering calculated and the anharmonicity guessed from Poisson's ratio. In our test on 51 measured crystals, with r²SCAN's elastic constants, Slack's was typically off by a factor of 2.6, either way. The ground state's own program gives the stresses. Our own scripts fit the elastic constants to them, and apply the published formulas.", "caveats": ["The ground state's runs didn't search the filling of the open d or f shell, so a state of lower energy, perhaps with a gap, may have been missed."]}, "values": {"longitudinal_sound_speed_of_a_polycrystal_in_km/s": null, "shear_sound_speed_of_a_polycrystal_in_km/s": null, "Debye_mean_of_the_sound_speeds_in_km/s": null, "highest_sound_speed_in_any_direction_in_km/s": null, "lowest_sound_speed_in_any_direction_in_km/s": null, "acoustic_impedance_of_a_polycrystal_in_MRayl": null, "Debye_temperature_from_the_elastic_constants_in_K": null, "least_lattice_thermal_conductivity_at_300_K_by_Cahill's_model_in_W/(m_K)": null, "lattice_thermal_conductivity_at_300_K_by_Slack's_formula_in_W/(m_K)": null}, "structure": {"origin_choice": 2, "cell": {"a": 8.322}, "sites": [["Fe", "8a", 0.125, 0.125, 0.125], ["Fe", "16d", 0.5, 0.5, 0.5], ["O", "32e", 0.2545, 0.2545, 0.2545]], "relaxed_in": "optB86b-vdW", "starting_structure": "a measured one from the Crystallography Open Database"}, "notes_on_the_results": {"notes": ["Sound, from the elastic constants by VASP's optB86b-vdW: not settled. The energy jumps in a strained cell, as it does where the electrons end in another state, so the stresses give no reliable elastic constants."]}, "run_times": {"this_calculation": ["The learned potential PET-OMat, finite-difference Hessian to precondition DFT's relaxation, 3 runs (14 atoms): 11 s each on 4 vCPUs (AMD EPYC), summing to 33 s.", "VASP, optB86b-vdW relaxation in a fixed cell for the elastic constants, 3 runs (14 atoms, 10×10×10 k-mesh, spin-polarised): from 12 min (3 steps) to 3.4 h (11 steps) on 16 vCPUs (AMD EPYC), summing to 5.1 h.", "VASP, optB86b-vdW single point for the elastic constants (14 atoms, 10×10×10 k-mesh, spin-polarised): 5.0 min on 16 vCPUs (Intel Xeon).", "Together these used 83 vCPU-hours."]}}